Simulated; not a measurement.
{"formula": "Ba2Ru4Ge3As", "space_group": "Amm2", "property": "plasma frequency and Fermi velocity", "method": {"name": "r²SCAN", "program": "The DFT code and BoltzTraP2 26.3.1", "known_error": "In our tests on 28 metals, its plasma frequencies missed the measured ones by 13% in the median and were mostly too high, most of all in the magnets Fe and FeSn, at 1.7 and 2.6 times the measured."}, "notes": ["BoltzTraP2 interpolated the bands from 414 irreducible k-points. The sums over the Fermi surface are at 300 K, without spin–orbit coupling. The plasma frequency is Drude's, unscreened. All electrons are taken to have one mean free path λ, which isn't calculated. Correlations that make electrons heavier are left out."], "values": {"plasma_frequency_eV": 2.87, "rms_fermi_velocity_1e5_m_per_s": 3.53, "resistivity_times_mean_free_path_1e-16_ohm_m2": 22.4, "lowest_plasma_frequency_eV": 2.45, "highest_plasma_frequency_eV": 3.4, "resistivity_times_mean_free_path_along_best_axis_1e-16_ohm_m2": 15.8, "resistivity_times_mean_free_path_along_worst_axis_1e-16_ohm_m2": 29.7}, "structure": {"cell": {"a": 6.119, "b": 6.128, "c": 11.303}, "sites": [["Ba", "2a", 0, 0, 0], ["Ba", "2b", 0.5, 0, 0.5028], ["Ru", "8f", 0.251, 0.2448, 0.2499], ["Ge", "2a", 0, 0, 0.3517], ["Ge", "2a", 0, 0, 0.6578], ["Ge", "2b", 0.5, 0, 0.8408], ["As", "2b", 0.5, 0, 0.1512]], "relaxed_in": "r²SCAN", "starting_structure": "a calculated one, made by putting other elements into a structure from the Materials Project or the Crystallography Open Database and relaxing it with the learned potential PET-OMat"}, "ground_state": {"method": "r²SCAN", "program": "dft", "energy_above_hull_meV_per_atom": 19, "magnetic_order": "none"}, "notes_on_the_results": {"notes": ["The plasma frequency is 3.40 eV along c, 2.66 along b and 2.45 along a, with a root mean square of 2.87. On their own k-mesh, these sums have 0.54 states per eV and atom at the Fermi level.", "The resistivity times λ is 15.8 × 10⁻¹⁶ Ω m² along c, 26.9 along b and 29.7 along a, with a harmonic mean of 22.4."]}, "run_times": {"this_property": ["r²SCAN single point with band energies, 5 runs (10 atoms, 200 k-points): from 11 s (bands at 69 k-points) to 43 s (bands at 320 k-points) on 16 vCPUs (AMD EPYC), summing to 2.5 min.", "BoltzTraP2, band interpolation and Boltzmann transport, 3 runs (10 atoms, 7 bands): from 3 s (69 irreducible k-points) to 3 s (414 irreducible k-points) on 4 vCPUs (AMD EPYC), summing to 9 s.", "Together these used 40 vCPU-minutes."]}}